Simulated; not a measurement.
{"formula": "YCrOSe2", "space_group": "C2/m", "property": "magnetic ground state among collinear orders", "method": {"name": "r²SCAN", "program": "dft", "known_error": "On metals of V to Ni other than oxides and halides in our tests, it told rightly whether a magnet has a net moment or is an antiferromagnet in 82 of 96, made strong magnets' net moments 14% too large on average, and gave moments to 13 of 22 that have no magnetic order. Its competing phases and elements may have used any of our builds. Put on one zero, their energies agreed within 0.13 meV per atom in nine of ten, but about one magnetic run in fifty ended in another state."}, "notes": ["The moments are spins alone, and a site's is that within a sphere whose radius is about 0.4 of its atom's shortest bond.", "A label such as Cr1 counts that element's sites, in the structure's order.", "Plain r²SCAN's moments in the antiferromagnetic metals that we tested were about right where the measured ones are large, but 1 to 2 μB too high where those are about 2 μB or less. Plain r²SCAN also gives moments, small or large, to many metals that have no magnetic order."], "caution": "Some of these results are doubtful; see the notes after them.", "structure": {"cell": {"a": 11.593, "b": 3.737, "c": 8.13, "beta": 91.82}, "sites": [["Y", "4i", 0.2283, 0, 0.3114], ["Cr", "2a", 0, 0, 0], ["Cr", "2d", 0, 0.5, 0.5], ["O", "4i", 0.3329, 0, 0.5584], ["Se", "4i", 0.0525, 0, 0.7018], ["Se", "4i", 0.3564, 0, 0.9637]], "relaxed_in": "r²SCAN", "starting_structure": "a calculated one, made by putting other elements into a structure from the Materials Project or the Crystallography Open Database and relaxing it with the learned potential PET-OMat"}, "values": {"magnetic_order": "antiferromagnetic", "kind_of_order_is_decided_in_this_method": false, "net_moment_μB_per_formula_unit": 0.0, "site_moments_μB": {"Cr1": [2.88, -2.88], "Cr2": [2.5, -2.5], "Se1": [0.07, -0.07], "Se2": [0.05, -0.05]}, "list_of_orders": [{"order": "the ground state's order (spins opposed in none of the Cr1–Cr1 pairs at 3.74 Å, none of the Cr1–Cr2 pairs at 4.47 Å and all of the Cr1–Cr1 pairs at 6.09 Å)", "energy_meV_per_magnetic_atom": -0.9}, {"order": "parallel spins", "energy_meV_per_magnetic_atom": 0}, {"order": "spins opposed in none of the Cr1–Cr1 pairs at 3.74 Å, half of the Cr1–Cr2 pairs at 4.47 Å and all of the Cr1–Cr1 pairs at 6.09 Å", "energy_meV_per_magnetic_atom": 8.3}, {"order": "spins opposed in all of the Cr1–Cr1 pairs at 3.74 Å, half of the Cr1–Cr2 pairs at 4.47 Å and half of the Cr1–Cr1 pairs at 6.09 Å", "energy_meV_per_magnetic_atom": 36}]}, "ground_state": {"method": "r²SCAN", "program": "dft", "energy_above_hull_meV_per_atom": 36}, "notes_on_the_results": {"notes": ["By their coarse meshes of k-points, the list's energies can be several meV off.", "The magnetic order is undecided, since the lowest states are too close to rank with confidence. One of them has a net moment of 3.0 μB per formula unit, and the values are for another. Spins are parallel out to 4.47 Å, and opposed in all of the Cr1–Cr1 pairs at 6.09 Å and in all of the Cr2–Cr2 pairs at 6.09 Å. The spins form alternating (100) layers, 5.8 Å apart.", "This is the lowest state found from 11 collinear starts. The list's distances and energies, per Cr, are from rougher runs with fewer k-points, on the structure relaxed from parallel spins. With the full k-points, and relaxed only where that promised a gain, this state lies 0.9 meV per Cr below parallel spins. Relaxing this order promised next to no gain, so its structure is the one to which the parallel start relaxed. The list leaves out further states, from +9.9 up.", "The ground state's bands, in r²SCAN, touch or overlap only slightly, and that functional can close a real gap."]}}